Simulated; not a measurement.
{"formula": "Y3Cu4Si4", "space_group": "Immm", "property": "relaxed structure and formation energy", "method": {"name": "r²SCAN", "program": "dft", "known_error": "On alloys and other crystals with few anions or none in our tests, it missed measured formation enthalpies by 0.05 eV per atom and volumes by 1.5% on average."}, "notes": ["A learned potential took the relaxation's first steps, and DFT finished it. No distortion of lower symmetry was looked for, except any that an order of spins or orbitals brings, so the crystal may be unstable against one.", "The hull is built from a list of measured and predicted phases of these elements, in the same method. Most of those were relaxed by a learned potential and then loosely by DFT, which in a few left the potential's cell as it was.", "In our tests the cohesive energies of 22 transition metals missed by 0.4 eV per atom on average, and a compound carries its elements' errors in proportion.", "The states at the Fermi level are averaged over about 0.1 eV.", "A label such as Y1 counts that element's sites, in the structure's order.", "The formation energy is relative to hcp Y (ferromagnetic in r²SCAN, unlike the real metal; the moments lower it by about 40 meV per atom), fcc Cu and diamond Si.", "Our list of phases has no other structure of this formula, so none was compared."], "structure": {"cell": {"a": 4.129, "b": 6.521, "c": 13.678}, "sites": [["Y", "2a", 0, 0, 0], ["Y", "4j", 0.5, 0, 0.3694], ["Cu", "8l", 0, 0.3107, 0.3317], ["Si", "4h", 0, 0.184, 0.5], ["Si", "4i", 0, 0, 0.2161]], "relaxed_in": "r²SCAN", "before_relaxation": {"source": "a calculated one from the Materials Project", "space_group": "Immm", "cell": {"a": 4.146, "b": 6.549, "c": 13.705}, "sites": [["Y", "2a", 0, 0, 0], ["Y", "4j", 0.5, 0, 0.371], ["Cu", "8l", 0, 0.3098, 0.3313], ["Si", "4h", 0, 0.1838, 0.5], ["Si", "4i", 0, 0, 0.2163]]}}, "values": {"formation_energy_eV_per_atom": -0.676, "energy_above_hull_meV_per_atom": 13, "cohesive_energy_eV_per_atom": 4.91, "band_gap_eV": 0.0, "states_at_fermi_level_per_eV_per_atom": 0.2, "unenhanced_sommerfeld_coefficient_mJ_per_K2_per_mol_of_atoms": 0.47, "density_g_per_cm3": 5.71, "volume_Å3_per_atom": 16.74, "magnetic_order": "none", "dimensions_of_bonding": 3, "is_polar": false, "nearest_neighbours_Å": {"Si–Si": 2.4, "Cu–Si": 2.45, "Y–Si": 2.92, "Y–Cu": 2.94}, "neighbours": {"Y1": "6 Si (4 at 2.92 and 2 at 2.96 Å) and 8 Cu at 3.33 Å", "Y2": "6 Cu (4 at 2.94 and 2 at 3.01 Å), 6 Si (2 at 2.94 and 4 at 2.98 Å) and 1 Y at 3.57 Å [2 more Si at 3.46 Å]", "Cu": "4 Si (1 at 2.45, 2 at 2.49 and 1 at 2.57 Å), 1 Cu at 2.47 Å and 5 Y (2 at 2.94, 1 at 3.01 and 2 at 3.33 Å) [2 more Cu at 3.14 Å]", "Si1": "1 Si at 2.40 Å, 2 Cu at 2.45 Å and 6 Y (2 at 2.92 and 4 at 2.98 Å)", "Si2": "6 Cu (4 at 2.49 and 2 at 2.57 Å) and 3 Y (2 at 2.94 and 1 at 2.96 Å) [2 more Y at 3.46 Å]"}, "lowest_mixture_of_other_formulas": [{"formula": "YCuSi", "space_group": "P6_3/mmc", "share_of_atoms": 0.545, "formation_energy_eV_per_atom": -0.736, "structure_is_from": "the Materials Project"}, {"formula": "YCu2Si2", "space_group": "I4/mmm", "share_of_atoms": 0.455, "formation_energy_eV_per_atom": -0.632, "structure_is_from": "the Materials Project"}], "energy_above_that_mixture_meV_per_atom": 13}, "notes_on_the_results": {"notes": ["The relaxed crystal is itself among the listed phases, one from the Materials Project, and the Materials Project or the COD lists a sample in its space group.", "No lower state came from starting with parallel spins."]}, "run_times": {"relaxation_and_ground_state": ["r²SCAN single point, 5 runs (11 atoms): from 10 s (200 k-points, light settings) to 40 s (200 k-points, spin-polarised, light settings) on 4 vCPUs, summing to 2.1 min.", "r²SCAN relaxation (11 atoms, 192 k-points, 7 steps): 76 s on 16 vCPUs (Intel Xeon).", "r²SCAN single point with band energies (11 atoms, 240 k-points, bands at 193 k-points): 7 s on 16 vCPUs (AMD EPYC).", "Together these used 31 vCPU-minutes."]}}